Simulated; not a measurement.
{"formula": "Rb5AuPoO2", "space_group": "P4/mmm", "property": "spin–orbit splittings at the band edges", "method": {"name": "r²SCAN with spin–orbit coupling", "program": "dft", "known_error": "In our tests on 11 semiconductors with no atom heavier than tellurium, r²SCAN's split-off energies were typically 5% under the measured ones (in Carrier and Wei, arXiv:cond-mat/0403409), while its gaps are usually too narrow, and its spin splittings have had only one test against measurement (Sakano et al., arXiv:1205.3005)."}, "notes": ["The bands, and so the gap, were made self-consistent with spin–orbit coupling, with no atom moved.", "The crystal has an inversion, which with time reversal keeps every level twofold, so no band's spins are split.", "The remaining notes are on the crystal's structure and ground state.", "Nearly all the compounds of Po from which the hull is built are copies of like elements' compounds, so a missing competing phase is likelier than usual.", "In our tests on compounds of Rh, Ir, Pd, Pt or Au with oxygen or a halogen, the gap in r²SCAN+rVV10 was typically 30 to 50% narrower than HSE06's, which may itself be too wide.", "With spin–orbit coupling a gap in r²SCAN+rVV10 is usually too narrow, so it needn't be nearer the real one than the gap without."], "values": {"r²SCAN_gap_without_the_coupling_eV": 1.37, "r²SCAN_gap_with_the_coupling_eV": 1.22, "valence_top_at": "Z", "conduction_bottom_at": "X", "valence_spin_splitting_meV": 0, "valence_spin_splitting_coefficient_α_eV_Å": 0, "conduction_spin_splitting_meV": 0, "conduction_spin_splitting_coefficient_α_eV_Å": 0}, "structure": {"cell": {"a": 5.653, "c": 9.487}, "sites": [["Rb", "1a", 0, 0, 0], ["Rb", "4i", 0, 0.5, 0.2688], ["Au", "1b", 0, 0, 0.5], ["Po", "1c", 0.5, 0.5, 0], ["O", "2g", 0, 0, 0.289]], "relaxed_in": "r²SCAN+rVV10", "starting_structure": "a guess, made by putting other elements into another crystal's structure, with its cell estimated from like compounds, by learned potentials and a fit to DFT's volumes"}, "ground_state": {"method": "r²SCAN+rVV10", "program": "dft", "energy_above_hull_meV_per_atom": 0, "magnetic_order": "none"}, "notes_on_the_results": {"notes": ["Without the coupling, neither edge is a threefold level that lies clear of the other bands, so no split-off energy is given."]}, "run_times": {"this_property": ["r²SCAN single point, 2 runs (9 atoms): 17 s (36 k-points) and 18 s (128 k-points) on 4 vCPUs (Intel Xeon).", "r²SCAN single point with band energies, 2 runs (9 atoms, 36 k-points): 29 s (bands at 43 k-points) and 30 s (bands at 19 k-points) on 4 vCPUs (Intel Xeon).", "r²SCAN+SOC single point with band energies (9 atoms, 36 k-points, with a search for the band edges over many further k-points): 67 s on 16 vCPUs (AMD EPYC).", "Together these used 24 vCPU-minutes."]}}